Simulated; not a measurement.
{"material": "amorphous SiO₂/largely crystalline HfO₂ with an oxide layer of 75% Zr and 25% Sn", "family": "dipole layers between amorphous silica and largely crystalline hafnia", "design": {"dopant": "Zr", "codopant": "Sn", "share": 25}, "added_cations_1e14_per_cm2": {"Sn": 1.81, "Zr": 5.44}, "method": "Learned potentials made this structure. NEP89 quenched the two films, and PET-MAD relaxed them, and then, with every mass set to 25 u, melted the middle of the stack at 5000 K, held it at 3200 K for 4.5 ps, cooled it to 1400 K in 9 ps and then to 100 K, and relaxed it. r²SCAN at 500 eV (PAW, Γ point, dipole correction) then relaxed it for up to 12 steps, towards 0.12 eV/Å. Atoms tagged 0 stayed where the potentials put them, and those tagged 2 moved as one body. The undoped stacks' and crystalline oxides' values were calculated beforehand in the DFT code, with the same PAW files. A threshold shift is the vacuum step of a blank, which is the same stack with a layer of HfO₂, less this stack's.", "check_against_measurements": "This method missed its check: for six elements, differences between mean shifts were 0.32 V off, where 0.25 was allowed and predicting no change gives 0.44. That supports a large change's direction, and not its size. The other quantities are unchecked. No measured shift was compared for Sn. No measured shift was compared for Zr.", "limits": "There is no silicon channel, gate metal or fixed charge, and the layer was put at the interface by hand. The potentials have no explicit long-range electrostatics. PET-MAD's energies favour large dipoles more than r²SCAN's do, so it probably exaggerates differences between layers. The slab's free faces can set its gap. The melt's height is fixed by an assumed volume for each oxide, which the added thickness mostly repeats.", "note": "This is one small glass. Its step scatters from glass to glass by 0.6 to 1.2 V, depending on the layer, so only the mean of many is a prediction. A state's shares are as the DFT code divides it among the atoms, and another division would give other shares.", "zero_of_the_shifts": "The blank only adds HfO₂ to HfO₂, which should shift nothing, yet its vacuum step lies 0.26 ± 0.05 V from that of the stack with no layer, for an unknown cause. So the zero of these shifts is unsure by about that much, and those from the blank were mostly more negative than the measured ones. This layer's mean shift is negative from the blank and positive from the stack with no layer, so the calculation doesn't show which way it moves a threshold.", "threshold_shift_of_all_cells_V": {"mean": -0.15, "standard_error": 0.069, "cells": 124, "mean_from_the_stack_with_no_layer": 0.107}, "r2SCAN": {"vacuum_step_hafnia_less_silica_eV": -1.993, "slab_gap_eV": 3.653, "highest_filled_state_shares": {"O": 0.94, "Si": 0.0, "Hf": 0.03, "Zr": 0.03, "Sn": 0.0}, "lowest_empty_state_shares": {"O": 0.53, "Si": 0.0, "Hf": 0.17, "Zr": 0.07, "Sn": 0.23}, "threshold_shift_V": 0.087, "largest_force_left_eV_per_angstrom": 0.076, "dopants": {"Sn": {"effective_coordination_number": 5.34, "oxygen_bond_angstrom": 2.053, "share_of_its_oxygens_on_Si": 0.1, "share_of_its_oxygens_on_Hf": 0.7}, "Zr": {"effective_coordination_number": 4.78, "oxygen_bond_angstrom": 2.037, "share_of_its_oxygens_on_Si": 0.17, "share_of_its_oxygens_on_Hf": 0.65}}, "Si_O_Si_bridges": 45, "oxygens_on_one_Si": 6, "O_O_bonds": 0}, "structure_from_the_learned_potentials": {"cell_angstrom": [10.5, 10.5, 30.0], "elements": "O O O O O Si O Si O O O O Si O Si O Si O Si O O O O Si O Si Si Si O Si O O O Si O Si Si O Si Si O O Si O O Si O Si O O O O O O O Si Si O O O O Si O O O O O O Si O O Si O Hf O O O O Hf Hf O O Hf O O Hf O O Hf O Hf O O O O O Hf O Hf O O O O O O O Hf O O O Hf Hf Hf O O Hf O Hf Hf O O O Hf Hf Hf O O O O O O Hf Hf Hf O O Hf O O O O O O Hf O Zr O O O Zr O Zr O Sn O Sn O O Zr O O O O O Zr O O Zr", "tags": "000101110101011001100000000101101110000000101101110011000101111110111101122221211211221121212222121122221221211221121212221111222112111211111212111111111111111111111111", "positions_angstrom": [[1.98, 3.914, 8.252], [7.871, 2.614, 8.37], [5.545, 5.747, 6.874], [5.511, 8.337, 10.83], [4.013, 0.08, 6.294], [1.948, 2.278, 11.542], [3.995, 5.422, 10.71], [0.659, 5.729, 11.876], [9.98, 6.447, 5.492], [7.602, 1.849, 15.748], [4.756, 4.007, 8.642], [6.69, 0.586, 11.756], [0.583, 4.335, 8.982], [7.426, 9.658, 9.711], [4.206, 8.696, 11.709], [0.914, 9.46, 9.232], [7.845, 2.907, 6.755], [0.455, 2.698, 11.944], [2.206, 10.259, 9.821], [8.814, 4.104, 6.234], [8.344, 1.584, 5.92], [6.611, 7.559, 8.551], [1.002, 4.284, 5.839], [5.262, 9.753, 6.91], [1.362, 9.98, 6.718], [8.335, 0.04, 6.442], [10.143, 5.045, 6.333], [9.024, 1.996, 14.911], [5.351, 8.254, 6.287], [4.493, 3.004, 12.713], [2.012, 9.53, 16.111], [2.798, 0.661, 8.546], [9.985, 4.921, 12.686], [7.975, 10.479, 10.988], [2.971, 2.402, 12.792], [9.176, 7.733, 6.131], [5.084, 4.227, 7.072], [10.095, 8.07, 7.428], [2.203, 3.553, 6.664], [0.196, 9.522, 7.783], [6.27, 3.27, 6.504], [4.989, 9.603, 8.497], [5.814, 0.401, 13.103], [9.394, 0.018, 7.697], [8.899, 1.102, 10.325], [4.104, 3.904, 10.117], [2.123, 1.965, 6.359], [3.638, 5.724, 12.279], [8.894, 9.652, 11.987], [5.038, 3.055, 11.16], [6.756, 10.362, 6.781], [8.835, 9.25, 5.513], [3.868, 7.319, 12.532], [4.534, 9.927, 12.725], [10.26, 2.956, 9.155], [2.582, 0.539, 6.947], [6.294, 7.138, 7.004], [3.093, 9.14, 10.605], [7.734, 7.048, 6.323], [4.452, 4.592, 13.183], [8.545, 3.534, 10.968], [9.534, 3.417, 12.276], [5.192, 4.949, 16.992], [2.086, 5.38, 12.558], [1.803, 0.776, 10.994], [10.331, 5.324, 7.935], [2.652, 3.18, 10.387], [0.697, 5.21, 10.333], [8.806, 2.556, 9.688], [5.36, 1.926, 13.549], [3.7, 4.014, 6.256], [6.103, 8.808, 9.422], [8.4, 7.109, 13.537], [1.8, 7.371, 22.98], [5.297, 0.688, 24.507], [0.049, 1.001, 22.681], [5.296, 3.495, 24.445], [1.88, 4.951, 20.781], [8.8, 2.12, 22.975], [5.3, 1.179, 18.876], [5.234, 10.246, 20.479], [1.797, 0.688, 24.503], [3.715, 4.033, 20.522], [5.436, 2.422, 20.727], [5.301, 8.748, 24.454], [5.3, 7.372, 22.984], [3.556, 2.696, 19.067], [0.304, 5.03, 18.897], [3.55, 10.036, 24.079], [1.777, 7.651, 20.937], [0.051, 10.038, 24.077], [0.472, 10.337, 18.454], [3.549, 1.002, 22.687], [8.8, 5.935, 24.505], [5.294, 5.934, 24.507], [7.053, 8.78, 22.502], [1.766, 1.317, 19.034], [0.049, 6.254, 22.685], [7.018, 10.15, 16.216], [4.793, 7.537, 17.181], [1.798, 5.934, 24.5], [3.549, 6.255, 22.685], [1.796, 3.495, 24.44], [7.048, 6.256, 22.692], [7.254, 4.976, 18.464], [3.542, 3.524, 22.49], [0.046, 4.784, 24.07], [2.017, 4.958, 16.499], [0.049, 8.775, 22.499], [5.108, 2.45, 17.077], [0.024, 3.714, 20.455], [3.545, 4.785, 24.071], [5.298, 2.12, 22.978], [7.226, 2.446, 18.662], [9.95, 0.651, 14.847], [7.05, 10.038, 24.083], [9.772, 3.188, 15.708], [1.798, 2.12, 22.971], [6.966, 8.947, 20.316], [1.802, 8.746, 24.449], [8.798, 3.496, 24.444], [0.044, 3.526, 22.487], [1.788, 6.437, 19.346], [5.496, 6.285, 18.535], [0.101, 9.045, 20.346], [5.221, 7.715, 20.668], [7.047, 3.529, 22.492], [7.049, 1.005, 22.694], [8.801, 8.747, 24.457], [8.779, 2.386, 20.83], [7.175, 7.51, 18.87], [7.047, 4.785, 24.076], [7.122, 3.743, 20.324], [3.517, 9.174, 20.447], [8.892, 10.14, 20.37], [8.804, 0.689, 24.504], [8.893, 6.358, 19.022], [1.614, 2.365, 20.779], [3.477, 5.34, 18.814], [3.448, 0.13, 18.701], [10.272, 2.468, 18.75], [3.558, 8.778, 22.497], [8.818, 4.948, 20.51], [8.8, 7.374, 22.985], [6.945, 10.426, 18.761], [6.796, 3.648, 16.759], [7.329, 8.223, 16.181], [9.44, 5.864, 17.015], [1.764, 10.234, 20.625], [9.74, 8.396, 13.196], [5.186, 10.376, 16.906], [3.517, 3.801, 17.263], [6.653, 10.22, 14.279], [8.758, 1.048, 18.961], [5.472, 4.999, 20.352], [0.098, 9.92, 16.359], [8.817, 7.665, 20.821], [10.002, 8.348, 15.248], [3.637, 9.114, 17.143], [1.826, 2.482, 17.273], [7.348, 4.944, 15.423], [8.846, 0.003, 17.181], [0.092, 7.598, 18.906], [2.938, 8.096, 18.811], [0.369, 4.073, 17.031], [8.764, 2.565, 13.406], [0.419, 7.304, 12.051], [8.316, 6.698, 15.488]]}, "structure_after_r2SCAN": {"cell_angstrom": [10.5, 10.5, 30.0], "elements": "O O O O O Si O Si O O O O Si O Si O Si O Si O O O O Si O Si Si Si O Si O O O Si O Si Si O Si Si O O Si O O Si O Si O O O O O O O Si Si O O O O Si O O O O O O Si O O Si O Hf O O O O Hf Hf O O Hf O O Hf O O Hf O Hf O O O O O Hf O Hf O O O O O O O Hf O O O Hf Hf Hf O O Hf O Hf Hf O O O Hf Hf Hf O O O O O O Hf Hf Hf O O Hf O O O O O O Hf O Zr O O O Zr O Zr O Sn O Sn O O Zr O O O O O Zr O O Zr", "tags": "000101110101011001100000000101101110000000101101110011000101111110111101122221211211221121212222121122221221211221121212221111222112111211111212111111111111111111111111", "positions_angstrom": [[1.98, 3.914, 8.252], [7.871, 2.614, 8.37], [5.545, 5.747, 6.874], [5.508, 8.34, 10.833], [4.013, 0.08, 6.294], [1.906, 2.296, 11.54], [3.952, 5.436, 10.697], [0.632, 5.759, 11.865], [9.98, 6.447, 5.492], [7.516, 1.986, 15.756], [4.756, 4.007, 8.642], [6.668, 0.606, 11.76], [0.583, 4.335, 8.982], [7.417, 9.666, 9.723], [4.2, 8.71, 11.7], [0.914, 9.46, 9.232], [7.845, 2.907, 6.755], [0.413, 2.715, 11.954], [2.195, 10.276, 9.82], [8.814, 4.104, 6.234], [8.344, 1.584, 5.92], [6.611, 7.559, 8.551], [1.002, 4.284, 5.839], [5.262, 9.753, 6.91], [1.362, 9.98, 6.718], [8.335, 0.04, 6.442], [10.143, 5.045, 6.333], [8.933, 2.121, 14.912], [5.351, 8.254, 6.287], [4.448, 3.028, 12.697], [1.916, 9.722, 16.07], [2.798, 0.661, 8.546], [9.955, 4.959, 12.673], [7.952, 10.504, 10.99], [2.924, 2.429, 12.796], [9.176, 7.733, 6.131], [5.084, 4.227, 7.072], [10.095, 8.07, 7.428], [2.203, 3.553, 6.664], [0.196, 9.522, 7.783], [6.27, 3.27, 6.504], [4.989, 9.603, 8.497], [5.781, 0.434, 13.097], [9.394, 0.018, 7.697], [8.878, 1.13, 10.341], [4.073, 3.918, 10.103], [2.123, 1.965, 6.359], [3.605, 5.747, 12.265], [8.872, 9.694, 12.007], [4.998, 3.067, 11.153], [6.756, 10.362, 6.781], [8.835, 9.25, 5.513], [3.847, 7.339, 12.524], [4.521, 9.938, 12.724], [10.26, 2.956, 9.155], [2.582, 0.539, 6.947], [6.294, 7.138, 7.004], [3.091, 9.167, 10.605], [7.734, 7.048, 6.323], [4.414, 4.613, 13.172], [8.529, 3.575, 10.94], [9.497, 3.459, 12.258], [5.076, 5.102, 17.015], [2.054, 5.412, 12.561], [1.774, 0.792, 10.99], [10.331, 5.324, 7.935], [2.62, 3.197, 10.391], [0.686, 5.222, 10.331], [8.801, 2.574, 9.683], [5.315, 1.952, 13.53], [3.7, 4.014, 6.256], [6.101, 8.808, 9.42], [8.372, 7.186, 13.538], [1.675, 7.538, 22.969], [5.173, 0.855, 24.497], [-0.075, 1.169, 22.67], [5.172, 3.662, 24.434], [1.746, 5.119, 20.781], [8.676, 2.288, 22.964], [5.163, 1.324, 18.836], [5.098, 10.402, 20.438], [1.673, 0.856, 24.492], [3.575, 4.173, 20.503], [5.31, 2.585, 20.736], [5.176, 8.916, 24.443], [5.176, 7.539, 22.973], [3.471, 2.833, 19.039], [0.185, 5.17, 18.89], [3.426, 10.204, 24.068], [1.661, 7.81, 20.92], [-0.073, 10.206, 24.066], [0.427, 10.446, 18.432], [3.424, 1.17, 22.676], [8.675, 6.103, 24.494], [5.17, 6.102, 24.496], [6.929, 8.947, 22.491], [1.656, 1.472, 19.011], [-0.075, 6.422, 22.674], [6.948, 10.295, 16.242], [4.69, 7.706, 17.202], [1.673, 6.102, 24.49], [3.424, 6.422, 22.674], [1.671, 3.663, 24.429], [6.924, 6.423, 22.681], [7.13, 5.14, 18.476], [3.418, 3.692, 22.479], [-0.078, 4.952, 24.059], [1.897, 5.134, 16.478], [-0.076, 8.943, 22.488], [4.975, 2.599, 17.016], [-0.097, 3.867, 20.444], [3.421, 4.952, 24.06], [5.174, 2.288, 22.967], [7.085, 2.609, 18.65], [9.842, 0.764, 14.881], [6.926, 10.205, 24.072], [9.704, 3.322, 15.673], [1.674, 2.287, 22.961], [6.846, 9.107, 20.314], [1.678, 8.914, 24.438], [8.673, 3.664, 24.433], [-0.08, 3.693, 22.476], [1.664, 6.586, 19.333], [5.37, 6.442, 18.547], [0.002, 9.2, 20.328], [5.09, 7.877, 20.666], [6.923, 3.696, 22.481], [6.925, 1.173, 22.683], [8.676, 8.915, 24.446], [8.641, 2.534, 20.82], [7.051, 7.668, 18.892], [6.923, 4.953, 24.065], [6.975, 3.909, 20.323], [3.386, 9.328, 20.431], [8.803, 10.298, 20.364], [8.68, 0.856, 24.494], [8.758, 6.504, 19.034], [1.523, 2.544, 20.756], [3.349, 5.491, 18.814], [3.322, 0.278, 18.67], [10.14, 2.594, 18.761], [3.433, 8.946, 22.487], [8.696, 5.093, 20.513], [8.676, 7.542, 22.974], [6.854, 10.594, 18.787], [6.668, 3.795, 16.753], [7.261, 8.365, 16.218], [9.309, 5.986, 17.016], [1.649, 10.405, 20.634], [9.737, 8.447, 13.203], [5.115, 10.518, 16.942], [3.399, 3.962, 17.23], [6.609, 10.296, 14.304], [8.616, 1.226, 18.985], [5.333, 5.154, 20.364], [-0.001, 10.038, 16.371], [8.702, 7.822, 20.814], [9.937, 8.447, 15.279], [3.529, 9.274, 17.118], [1.693, 2.675, 17.298], [7.227, 5.084, 15.423], [8.766, 0.153, 17.226], [-0.04, 7.739, 18.896], [2.798, 8.259, 18.787], [0.243, 4.265, 17.0], [8.69, 2.64, 13.389], [0.394, 7.337, 12.05], [8.201, 6.831, 15.483]]}, "run_times": ["melt and quench of 2 cells with the learned potential PET-MAD, 64 runs (168 atoms): 4,384 to 7,392 s each on 4 vCPUs (AMD EPYC).", "r²SCAN relaxation, 128 runs (168 atoms): 112 to 1,447 s each on 16 vCPUs (AMD EPYC, Intel Xeon).", "HSE06 single point, 4 runs (168 atoms): 461 to 690 s each on 16 vCPUs (AMD EPYC, Intel Xeon)."]}